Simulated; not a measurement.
{"material": "amorphous La₂Hf₂O₇", "defect": "C in place of O", "method": "These results are calculated by density functional theory, in the hybrid HSE06 unless a key names another functional. The film is modelled by 6 periodic cells, with no surface, which were chosen from 8 for a low energy and a wide gap. First the learned potential PET-MAD-S 1.6 quenched them from the melt at about 80 K/ps, with springs to keep hot anions from pairing. r²SCAN then aged each by keeping whichever of over 100 local disturbances lowered it, and r²SCAN+rVV10 relaxed it to zero stress. Plain r²SCAN then relaxed its atoms once more. Each site is a random O atom of a cell. The film only relaxes about the defect, and isn't melted or annealed with it, so an impurity that was there during growth may be bonded otherwise. Our plane-wave PAW DFT code relaxed each charge at fixed volume and spin, first in r²SCAN (500 eV) from distorted starts and from the neighbouring charges' structures, and then in HSE06 (450 eV) from the best of those, at Γ. Spin–orbit coupling and zero-point motion are left out. Charged cells have Kumagai and Oba's correction, and vertical levels that of Gake et al., both in our own code, with the film's dielectric constants from perturbation theory in r²SCAN, at Γ in one to three of its cells.", "known_error": "In our tests, mostly on vacancies, H and main-group guests in oxides and nitrides, a site's thermodynamic level in HSE06 moved by 0.05 eV in VASP at the same structures (root mean square), by 0.2 in a cell four times as large, and by 0.2 with 60% more starts, which moved a mean of six sites by 0.1. Most hardly moved, and a few by 1 eV or more. Those starts moved HSE06's vertical levels by 0.4 eV, and formation energies in both HSE06 and r²SCAN by 0.2, apart from two sites in Si₃N₄. Where we compared them, HSE06's gaps of such cells lay from about 1.5 eV under measured ones (SiO₂ and AlN) to about 1 over (Nb₂O₅), so whether a level near an edge is in a real film's gap isn't settled.", "check_against_measurements": "In HSE06, eleven vertical levels in amorphous oxides were 0.9 eV from measured absorption, photoemission and detrapping energies (root mean square), which misses our bar of 0.6, though an absorption also has the attraction that these leave out. The error in a change was 1.2 eV, against 2.1 for predicting none. HSE06's thermodynamic levels in two silicate glasses failed against redox potentials in melts: under 80% of pairs were in order, and changes were worse than predicting none. A melt compensates each charge and these cells don't, and the errors follow the defect's charge, by about 1 eV for each unit.", "definitions": "A level is the Fermi level at which two relaxed charges are equal in energy, whatever barrier lies between them. A vertical level keeps the atoms of its first charge, and has no attraction between electron and hole. Each method's edges are its own highest filled and lowest empty levels of the same cell with nothing added. They can be tail states, and they and the film's own traps can lie on the miscoordinated atoms that a fast quench leaves. U is the level at which a charge gains an electron less that at which it loses one. It is given only at sites where every carrier is on or beside the defect, so its mean needn't be the difference of the mean levels. A carrier counts as spread if under about half of it lies in a sphere of 15 atoms' volume. So small a cell can't hold a shallow, hydrogen-like state. A state with no unpaired electron is spin-restricted. Each method has its own state of each charge, which is the lowest that it found, except that one with a spread carrier has to be 0.7 eV lower to count, and one with a carrier trapped elsewhere 0.5 eV. Charges that weren't tried can be lower, as the film itself can trap further carriers. A bond is any contact within 0.45 Å of the covalent radii's sum that no third atom bridges at over 80°. Formation energies have the Fermi level at the method's own valence edge, and exchange atoms with graphite and O₂ molecules. They leave out what the glass itself gained, where undoing the defect shows a gain.", "charges_tried": ["+2", "+1", "0", "−1", "−2"], "sites": 6, "levels": [{"charges": "+2/+1", "above_valence_edge_in_hse06_ev": {"mean": 2.89, "standard_deviation": 0.25, "sites": 6}, "below_conduction_edge_in_hse06_ev": {"mean": 2.44, "standard_deviation": 0.24, "sites": 6}, "above_valence_edge_by_site_in_hse06_ev": [2.88, 2.86, 2.49, 3.26, 2.98, 2.91], "above_valence_edge_in_r2scan_ev": {"mean": 2.12, "standard_deviation": 0.28, "sites": 6}}, {"charges": "+1/0", "above_valence_edge_in_hse06_ev": {"mean": 3.39, "standard_deviation": 0.33, "sites": 6}, "below_conduction_edge_in_hse06_ev": {"mean": 1.95, "standard_deviation": 0.26, "sites": 6}, "above_valence_edge_by_site_in_hse06_ev": [3.34, 3.02, 2.98, 3.7, 3.72, 3.55], "above_valence_edge_in_r2scan_ev": {"mean": 2.6, "standard_deviation": 0.32, "sites": 6}}, {"charges": "0/−1", "above_valence_edge_in_hse06_ev": {"mean": 3.61, "standard_deviation": 0.55, "sites": 6}, "below_conduction_edge_in_hse06_ev": {"mean": 1.72, "standard_deviation": 0.51, "sites": 6}, "above_valence_edge_by_site_in_hse06_ev": [2.65, 3.77, 3.36, 4.23, 3.95, 3.73], "above_valence_edge_in_r2scan_ev": {"mean": 2.69, "standard_deviation": 0.49, "sites": 6}, "notes_on_hse06": ["At 2 of the 6 sites neither charge is the lowest anywhere in the gap."]}, {"charges": "−1/−2", "above_valence_edge_in_hse06_ev": {"mean": 3.38, "standard_deviation": 0.33, "sites": 6}, "below_conduction_edge_in_hse06_ev": {"mean": 1.96, "standard_deviation": 0.34, "sites": 6}, "above_valence_edge_by_site_in_hse06_ev": [2.98, 3.64, 3.01, 3.37, 3.48, 3.8], "above_valence_edge_in_r2scan_ev": {"mean": 2.64, "standard_deviation": 0.3, "sites": 6}}, {"charges": "+1/−1", "above_valence_edge_in_hse06_ev": {"mean": 3.5, "standard_deviation": 0.38, "sites": 6}, "below_conduction_edge_in_hse06_ev": {"mean": 1.83, "standard_deviation": 0.32, "sites": 6}, "above_valence_edge_by_site_in_hse06_ev": [3.0, 3.39, 3.17, 3.97, 3.83, 3.64], "above_valence_edge_in_r2scan_ev": {"mean": 2.64, "standard_deviation": 0.35, "sites": 6}}, {"charges": "0/−2", "above_valence_edge_in_hse06_ev": {"mean": 3.49, "standard_deviation": 0.4, "sites": 6}, "below_conduction_edge_in_hse06_ev": {"mean": 1.84, "standard_deviation": 0.37, "sites": 6}, "above_valence_edge_by_site_in_hse06_ev": [2.81, 3.7, 3.18, 3.8, 3.71, 3.76], "above_valence_edge_in_r2scan_ev": {"mean": 2.66, "standard_deviation": 0.35, "sites": 6}}, {"charges": "+1/−2", "above_valence_edge_in_hse06_ev": {"mean": 3.46, "standard_deviation": 0.33, "sites": 6}, "below_conduction_edge_in_hse06_ev": {"mean": 1.87, "standard_deviation": 0.29, "sites": 6}, "above_valence_edge_by_site_in_hse06_ev": [2.99, 3.47, 3.11, 3.77, 3.71, 3.69], "above_valence_edge_in_r2scan_ev": {"mean": 2.64, "standard_deviation": 0.31, "sites": 6}}], "vertical_levels": [{"from_charge": "+2", "to_charge": "+1", "above_valence_edge_in_hse06_ev": {"mean": 4.16, "standard_deviation": 0.23, "sites": 5}, "below_conduction_edge_in_hse06_ev": {"mean": 1.17, "standard_deviation": 0.15, "sites": 5}, "above_valence_edge_by_site_in_hse06_ev": [4.11, 3.89, null, 4.35, 4.43, 4.0], "notes_on_hse06": ["At 1 of the 6 sites there is no value, as a carrier lay away from the defect, the orbital nearest the gap wasn't the defect's, the changed state wasn't found on it, or a calculation failed. The mean leaves such sites out."]}, {"from_charge": "+1", "to_charge": "+2", "above_valence_edge_in_hse06_ev": {"mean": 1.72, "standard_deviation": 0.25, "sites": 6}, "below_conduction_edge_in_hse06_ev": {"mean": 3.62, "standard_deviation": 0.26, "sites": 6}, "above_valence_edge_by_site_in_hse06_ev": [1.59, 1.73, 1.45, 2.15, 1.54, 1.82]}, {"from_charge": "+1", "to_charge": "0", "above_valence_edge_in_hse06_ev": {"mean": 4.44, "standard_deviation": 0.32, "sites": 6}, "below_conduction_edge_in_hse06_ev": {"mean": 0.89, "standard_deviation": 0.26, "sites": 6}, "above_valence_edge_by_site_in_hse06_ev": [4.5, 4.06, 4.04, 4.75, 4.75, 4.55]}, {"from_charge": "0", "to_charge": "+1", "above_valence_edge_in_hse06_ev": {"mean": 2.07, "standard_deviation": 0.68, "sites": 6}, "below_conduction_edge_in_hse06_ev": {"mean": 3.26, "standard_deviation": 0.62, "sites": 6}, "above_valence_edge_by_site_in_hse06_ev": [0.87, 1.93, 1.87, 2.6, 2.64, 2.53]}, {"from_charge": "0", "to_charge": "−1", "above_valence_edge_in_hse06_ev": {"mean": 3.66, "sites": 1}, "below_conduction_edge_in_hse06_ev": {"mean": 1.59, "sites": 1}, "above_valence_edge_by_site_in_hse06_ev": [3.66, null, null, null, null, null], "notes_on_hse06": ["At 5 of the 6 sites there is no value, as a carrier lay away from the defect, the orbital nearest the gap wasn't the defect's, the changed state wasn't found on it, or a calculation failed. The mean leaves such sites out."]}, {"from_charge": "−1", "to_charge": "0", "above_valence_edge_in_hse06_ev": {"mean": 1.85, "standard_deviation": 0.29, "sites": 6}, "below_conduction_edge_in_hse06_ev": {"mean": 3.48, "standard_deviation": 0.27, "sites": 6}, "above_valence_edge_by_site_in_hse06_ev": [1.63, 1.86, 1.45, 1.93, 1.94, 2.29]}, {"from_charge": "−1", "to_charge": "−2", "above_valence_edge_in_hse06_ev": {"mean": 4.36, "standard_deviation": 0.26, "sites": 6}, "below_conduction_edge_in_hse06_ev": {"mean": 0.97, "standard_deviation": 0.26, "sites": 6}, "above_valence_edge_by_site_in_hse06_ev": [4.01, 4.51, 4.12, 4.29, 4.53, 4.69]}, {"from_charge": "−2", "to_charge": "−1", "above_valence_edge_in_hse06_ev": {"mean": 2.42, "standard_deviation": 0.37, "sites": 6}, "below_conduction_edge_in_hse06_ev": {"mean": 2.91, "standard_deviation": 0.39, "sites": 6}, "above_valence_edge_by_site_in_hse06_ev": [2.04, 2.76, 1.94, 2.47, 2.47, 2.87]}], "u_by_charge_in_hse06_ev": {"+1": {"mean": 0.49, "standard_deviation": 0.2, "sites": 6}, "0": {"mean": 0.23, "standard_deviation": 0.5, "sites": 6}, "−1": {"mean": -0.24, "standard_deviation": 0.42, "sites": 6}}, "states_in_hse06": [{"charge": "+2", "sites_by_where_its_carriers_lie": {"on or beside the defect": 6}, "sites_where_it_is_the_lowest_of_the_charges_tried_somewhere_in_the_gap": 6, "sites_by_unpaired_electrons": {"0": 3, "2": 3}, "sites_by_element_with_most_spin": {"C": 3}, "sites_with_a_new_bond_between_anions": {"C–O": 6}, "spin_on_the_added_C_where_the_state_has_unpaired_electrons": {"mean": 1.18, "standard_deviation": 0.08, "sites": 3}, "bonds_of_the_added_C": {"La": {"mean_number": 1.3, "mean_length_angstrom": 2.75}, "O": {"mean_number": 1.2, "mean_length_angstrom": 1.32}, "Hf": {"mean_number": 0.8, "mean_length_angstrom": 2.27}}, "formation_energy_in_r2scan_ev": {"mean": 3.68, "standard_deviation": 0.75, "sites": 6}}, {"charge": "+1", "sites_by_where_its_carriers_lie": {"on or beside the defect": 6}, "sites_where_it_is_the_lowest_of_the_charges_tried_somewhere_in_the_gap": 6, "sites_by_unpaired_electrons": {"1": 6}, "sites_by_element_with_most_spin": {"C": 6}, "sites_with_a_new_bond_between_anions": {"C–O": 6}, "spin_on_the_added_C_where_the_state_has_unpaired_electrons": {"mean": 0.6, "standard_deviation": 0.04, "sites": 6}, "bonds_of_the_added_C": {"La": {"mean_number": 2.0, "mean_length_angstrom": 2.65}, "Hf": {"mean_number": 1.3, "mean_length_angstrom": 2.28}, "O": {"mean_number": 1.0, "mean_length_angstrom": 1.36}}, "formation_energy_in_r2scan_ev": {"mean": 5.8, "standard_deviation": 0.52, "sites": 6}}, {"charge": "0", "sites_by_where_its_carriers_lie": {"on or beside the defect": 6}, "sites_where_it_is_the_lowest_of_the_charges_tried_somewhere_in_the_gap": 4, "sites_by_unpaired_electrons": {"0": 5, "2": 1}, "sites_by_element_with_most_spin": {"C": 1}, "sites_with_a_new_bond_between_anions": {"C–O": 5}, "spin_on_the_added_C_where_the_state_has_unpaired_electrons": {"mean": 1.57, "sites": 1}, "bonds_of_the_added_C": {"La": {"mean_number": 2.3, "mean_length_angstrom": 2.56}, "Hf": {"mean_number": 1.3, "mean_length_angstrom": 2.23}, "O": {"mean_number": 0.8, "mean_length_angstrom": 1.47}}, "formation_energy_in_r2scan_ev": {"mean": 8.4, "standard_deviation": 0.39, "sites": 6}}, {"charge": "−1", "sites_by_where_its_carriers_lie": {"on or beside the defect": 6}, "sites_where_it_is_the_lowest_of_the_charges_tried_somewhere_in_the_gap": 1, "sites_by_unpaired_electrons": {"1": 6}, "sites_by_element_with_most_spin": {"C": 6}, "spin_on_the_added_C_where_the_state_has_unpaired_electrons": {"mean": 0.72, "standard_deviation": 0.03, "sites": 6}, "bonds_of_the_added_C": {"La": {"mean_number": 2.8, "mean_length_angstrom": 2.58}, "Hf": {"mean_number": 1.3, "mean_length_angstrom": 2.21}}, "formation_energy_in_r2scan_ev": {"mean": 11.09, "standard_deviation": 0.34, "sites": 6}}, {"charge": "−2", "sites_where_it_is_the_lowest_of_the_charges_tried_somewhere_in_the_gap": 6, "sites_by_unpaired_electrons": {"0": 6}, "bonds_of_the_added_C": {"La": {"mean_number": 2.8, "mean_length_angstrom": 2.49}, "Hf": {"mean_number": 1.3, "mean_length_angstrom": 2.12}}, "formation_energy_in_r2scan_ev": {"mean": 13.73, "standard_deviation": 0.57, "sites": 6}}], "film": {"cells": 6, "atoms_in_a_cell": {"Hf": 20, "La": 20, "O": 70}, "atoms_of_all_its_cells_by_number_of_bonds_in_r2scan": {"Hf": {"5": 11, "6": 97, "7": 12}, "La": {"5": 4, "6": 22, "7": 49, "8": 41, "9": 4}, "O": {"2": 1, "3": 117, "4": 283, "5": 19}}, "density_in_r2scan_rvv10_g_per_cm3": 7.65, "static_dielectric_constant_in_r2scan": 21.95, "electronic_dielectric_constant_in_r2scan": 4.19, "gap_in_hse06_ev": 5.33, "gap_in_r2scan_ev": 4.24, "cells_found_to_trap_one_hole_stably_with_nothing_added_in_hse06": "6 of 6", "level_of_that_hole_above_valence_edge_in_hse06_ev": {"mean": 0.78, "standard_deviation": 0.09, "sites": 6}, "cells_found_to_trap_one_electron_stably_with_nothing_added_in_hse06": "6 of 6", "level_of_that_electron_above_valence_edge_in_hse06_ev": {"mean": 4.6, "standard_deviation": 0.2, "sites": 6}}, "run_times": ["a batch of r²SCAN relaxations in our DFT code, 163 runs (110 atoms): 16 to 958 s each on 16 vCPUs (AMD EPYC).", "a batch of HSE06 relaxations in our DFT code, 44 runs (2 to 110 atoms): 22 to 804 s each on 16 vCPUs (AMD EPYC).", "a batch of HSE06 single points in our DFT code, 6 runs (110 atoms): 805 to 1,182 s each on 16 vCPUs (AMD EPYC)."]}